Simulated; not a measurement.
{"formula": "Li3Ce2YSe6", "space_group": "C2/m", "property": "Bader charges", "method": {"name": "r²SCAN, with Bader's analysis of the density", "program": "our DFT code", "known_error": "In our tests on over 100 crystals, our DFT code's and VASP's mean charges of an element differed by 0.01 e in the median, and by about 0.3 e at most, in perchlorates, where our DFT code's match a calculation with all the electrons."}, "notes": ["A Bader charge is not an oxidation state: in a salt it's usually smaller, and in an alloy it also counts how the atoms share the space.", "Our own script averages the atoms' charges, and gives any maximum of the density on a bond between two like atoms of a non-metal or metalloid to those atoms.", "The remaining notes are on the crystal's structure and ground state.", "r²SCAN leaves the 4f electron of trivalent Ce at the Fermi level, which can make an insulator a metal. A partly filled 4f shell has several states in r²SCAN, and a calculation can end in one that is up to 0.1 eV per atom above the lowest.", "r²SCAN can choose the wrong magnetic order, or give one to a crystal that really has none."], "caution": "The crystal's structure or ground state is in some doubt; see the notes after the results.", "structure": {"cell": {"a": 7.255, "b": 12.583, "c": 6.935, "beta": 110.24}, "sites": [["Li", "2a", 0, 0, 0], ["Li", "4g", 0, 0.3416, 0], ["Ce", "4h", 0, 0.1674, 0.5], ["Y", "2d", 0, 0.5, 0.5], ["Se", "4i", 0.2598, 0, 0.7539], ["Se", "8j", 0.2466, 0.3384, 0.7563]], "relaxed_in": "r²SCAN", "starting_structure": "a calculated one from the Alexandria database"}, "values": {"mean_charges_e": {"Li": 0.91, "Ce": 1.8, "Y": 1.96, "Se": -1.38}, "mean_basin_volumes_Å3": {"Li": 4.2, "Ce": 20.9, "Y": 15.2, "Se": 37.9}}, "ground_state": {"method": "r²SCAN", "program": "our DFT code", "energy_above_hull_meV_per_atom": 0, "magnetic_order": "antiferromagnetic", "kind_of_order_is_decided_in_this_method": false}, "notes_on_the_results": {"notes": ["The remaining notes are on the crystal's structure and ground state.", "The magnetic order is undecided, since the lowest states are too close to rank with confidence.", "The gap depends on the order: in r²SCAN and on the same k-points, another state, with a net moment of 2.0 μB per formula unit, has a gap that is 0.11 eV narrower.", "Beside the open 4f shell of trivalent Ce, the gap in r²SCAN usually opens at the 4f levels, and one of this size was typically a third of HSE06's in our tests."]}, "run_times": {"this_property": ["Our DFT code, r²SCAN single point with Bader charges (12 atoms, 135 k-points, spin-polarised): 2.2 min on 16 vCPUs (Intel Xeon)."]}}